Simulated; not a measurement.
{"material": "amorphous Al₀.₉Ti₀.₁O₀.₉₄N₀.₄ on GaSb", "family": "amorphous insulators on silicon, germanium and other cubic channels", "design": {"channel": "GaSb", "host": "Al", "guest": "Ti", "share": 0.1, "nitrogen": 0.3}, "what": "one cell of amorphous Al₀.₉Ti₀.₁O₀.₉₄N₀.₄", "formula": "Al47Ti5N21O49", "method": "Quenched from the melt with the learned potential PET-MAD, which also gave the vibrations, and relaxed with its cell in r²SCAN (our DFT code). The gap with vibrations is from one snapshot, so its difference from the gap at rest is noisy. A gap is at Γ. It passes over one filled level for every 20 anions, and up to as many empty ones that are spread over fewer than ten atoms. Our DFT code is version 0.2.0, and VASP is version 6.6.1, in our patched build r10. PET-MAD gives forces in two ways, as the gradient of its energy and by a quicker direct prediction, which needn't agree with it. This cell was quenched with the gradient, and the glasses in the method's own check against measurements with the direct forces. The optical permittivity is from r²SCAN in VASP.", "check_against_measurements": {"summary": "This method failed its check, against internal photoemission from one group on 12 channels and photoemission from seven groups on silicon. Between channels, a change in the insulator's conduction edge over the channel's valence edge was 0.68 eV off (root mean square), where 0.5 was allowed and predicting no change gives 0.70. A change of insulator was 0.69 eV off for electrons, against 0.64, and 0.87 for holes, against 0.92. Without silica, both were about twice as far off as predicting no change. Against internal photoemission, the conduction edges of insulators other than silica lay 0.5 eV too low on silicon, on average, and 0.5 eV too high on germanium. Barriers for holes were 0.7 eV too high on average, and Al₂O₃'s and HfO₂'s on silicon 0.9 to 2.3 eV too high. Nine of the alloy channels weren't compared, SiGe among them. The channel's gap, which the barrier for electrons subtracts, is unchecked, as are the density, the permittivity and the bonds.", "properties": {}}, "caveats": ["By our own rule, a cell is partly crystallised if its cations' strongest Bragg peak is over half a perfect crystal's. Glassy ones have 0.15 to 0.4 of it, and some lie between.", "The hybrid's gaps of these glasses can miss those of real films by about 2 eV either way. Silica's is 9.9 eV against a measured 8.9 (Afanas'ev and Stesmans, 2000)."], "quench_ps": 13.8, "partly_crystallised": false, "density_g_cm3": 3.14, "optical_permittivity_zz": 3.55, "gap_ev": {"r2scan": 3.61, "hse06": 4.738, "dielectric_dependent_pbe0": 5.801, "dielectric_dependent_pbe0_with_vibrations": 5.34}, "cations": {"Al": {"anions_around": 4.34, "median_bond_angstrom": 1.842}, "Ti": {"anions_around": 5.4, "median_bond_angstrom": 1.936}}, "largest_force_left_ev_angstrom": 0.042, "structure_from_learned_potential": {"lattice_angstrom": [[11.116, 0.0, 0.0], [0.0, 11.116, 0.0], [0.0, 0.0, 11.116]], "sites_fractional": [["Al", 0.5952, 0.3118, 0.5499], ["O", 0.8782, 0.7826, 0.9717], ["O", 0.0651, 0.3928, 0.5919], ["O", 0.8105, 0.9271, 0.3246], ["Al", 0.068, 0.2739, 0.7233], ["Al", 0.3306, 0.6731, 0.7493], ["O", 0.2047, 0.9737, 0.0107], ["Al", 0.7179, 0.3887, 0.8066], ["Al", 0.9781, 0.5376, 0.826], ["Al", 0.6913, 0.5451, 0.6081], ["Al", 0.2302, 0.415, 0.61], ["O", 0.0657, 0.5236, 0.2007], ["N", 0.4275, 0.0597, 0.6667], ["O", 0.4287, 0.0779, 0.3967], ["Ti", 0.3676, 0.3834, 0.0823], ["Al", 0.4593, 0.4423, 0.7416], ["Al", 0.9293, 0.9364, 0.4445], ["N", 0.0661, 0.153, 0.8715], ["Al", 0.2627, 0.8542, 0.109], ["Al", 0.2561, 0.4312, 0.8724], ["N", 0.709, 0.9022, 0.1005], ["Al", 0.8054, 0.1949, 0.583], ["N", 0.8534, 0.7906, 0.5063], ["N", 0.9098, 0.709, 0.1997], ["N", 0.1369, 0.7512, 0.1098], ["O", 0.6326, 0.4538, 0.4855], ["O", 0.8364, 0.0413, 0.5233], ["Ti", 0.1429, 0.3686, 0.1924], ["O", 0.1228, 0.7357, 0.5944], ["N", 0.2358, 0.9574, 0.2399], ["Ti", 0.9673, 0.4288, 0.4677], ["O", 0.8054, 0.9928, 0.843], ["O", 0.2957, 0.4447, 0.4782], ["Al", 0.3875, 0.9568, 0.3058], ["O", 0.5903, 0.1357, 0.879], ["O", 0.0474, 0.3362, 0.3519], ["O", 0.7793, 0.5567, 0.0777], ["O", 0.4579, 0.6785, 0.847], ["O", 0.0432, 0.0573, 0.4126], ["Al", 0.53, 0.2602, 0.9523], ["Al", 0.6059, 0.591, 0.4], ["O", 0.0427, 0.8316, 0.3721], ["N", 0.4062, 0.7611, 0.1204], ["Al", 0.0991, 0.8014, 0.7429], ["Al", 0.1661, 0.6485, 0.9869], ["Al", 0.3901, 0.4239, 0.3621], ["Ti", 0.9548, 0.6727, 0.5735], ["Al", 0.9365, 0.5465, 0.1064], ["Al", 0.5408, 0.882, 0.087], ["Al", 0.7433, 0.2468, 0.3365], ["N", 0.0906, 0.4067, 0.8264], ["O", 0.2074, 0.9387, 0.752], ["O", 0.3401, 0.116, 0.8651], ["O", 0.8419, 0.3059, 0.4605], ["Al", 0.8339, 0.253, 0.1197], ["O", 0.4977, 0.3057, 0.3569], ["N", 0.472, 0.2493, 0.1059], ["Al", 0.3804, 0.6929, 0.2755], ["Al", 0.8174, 0.7581, 0.3298], ["O", 0.9338, 0.1856, 0.6842], ["O", 0.5105, 0.5028, 0.0825], ["O", 0.9867, 0.916, 0.76], ["O", 0.6114, 0.4959, 0.7388], ["Al", 0.7093, 0.8095, 0.5885], ["Al", 0.0112, 0.1839, 0.321], ["O", 0.1141, 0.1831, 0.1969], ["Al", 0.0628, 0.3027, 0.9563], ["Al", 0.9839, 0.8137, 0.0928], ["N", 0.6524, 0.1692, 0.4962], ["O", 0.979, 0.9705, 0.1302], ["O", 0.7783, 0.126, 0.0442], ["O", 0.2258, 0.2607, 0.6742], ["Al", 0.8148, 0.0177, 0.1743], ["O", 0.7124, 0.2981, 0.6749], ["Al", 0.9408, 0.0664, 0.7976], ["O", 0.6896, 0.6732, 0.2993], ["Al", 0.4987, 0.792, 0.5163], ["Al", 0.2441, 0.756, 0.4972], ["N", 0.6058, 0.9229, 0.518], ["Al", 0.456, 0.6374, 0.0102], ["Al", 0.075, 0.6749, 0.2808], ["O", 0.0143, 0.5847, 0.4231], ["O", 0.7131, 0.7868, 0.7518], ["Al", 0.7074, 0.0204, 0.4218], ["O", 0.6175, 0.7014, 0.9983], ["Al", 0.6938, 0.0186, 0.9545], ["Al", 0.5887, 0.7723, 0.8569], ["O", 0.9489, 0.3491, 0.0642], ["Al", 0.6624, 0.4503, 0.087], ["N", 0.2051, 0.3422, 0.0311], ["Al", 0.3677, 0.2158, 0.7327], ["O", 0.4315, 0.8132, 0.3702], ["N", 0.5412, 0.9161, 0.9168], ["N", 0.2959, 0.4081, 0.2305], ["O", 0.6542, 0.1094, 0.28], ["Al", 0.8628, 0.8243, 0.818], ["O", 0.4625, 0.5696, 0.3358], ["O", 0.4723, 0.9977, 0.1788], ["Al", 0.1275, 0.0395, 0.1361], ["O", 0.8461, 0.4629, 0.8228], ["O", 0.8473, 0.5357, 0.5714], ["O", 0.2453, 0.9233, 0.4918], ["N", 0.8669, 0.1647, 0.2567], ["Al", 0.5192, 0.0675, 0.5316], ["N", 0.3087, 0.5117, 0.7234], ["O", 0.1997, 0.7176, 0.8407], ["N", 0.3659, 0.7752, 0.6174], ["Al", 0.1978, 0.0487, 0.8719], ["O", 0.4634, 0.3158, 0.6376], ["O", 0.2339, 0.6896, 0.3488], ["Al", 0.1484, 0.9481, 0.3722], ["O", 0.7226, 0.3471, 0.2], ["Ti", 0.5022, 0.1706, 0.252], ["O", 0.0216, 0.582, 0.9746], ["Al", 0.4755, 0.0349, 0.8302], ["O", 0.3001, 0.5552, 0.9844], ["Al", 0.3145, 0.9396, 0.6373], ["Al", 0.7583, 0.7303, 0.079], ["N", 0.959, 0.6887, 0.7453], ["O", 0.6623, 0.3557, 0.9535], ["N", 0.4111, 0.3449, 0.8675], ["N", 0.6144, 0.6775, 0.5447]]}, "structure_after_r2scan": {"lattice_angstrom": [[11.191, 0.005, -0.006], [0.005, 10.997, 0.043], [-0.006, 0.043, 11.111]], "sites_fractional": [["Al", 0.5969, 0.3117, 0.5521], ["O", 0.8788, 0.7827, 0.971], ["O", 0.0664, 0.3958, 0.5935], ["O", 0.811, 0.9271, 0.3244], ["Al", 0.069, 0.2741, 0.7238], ["Al", 0.3304, 0.6745, 0.751], ["O", 0.203, 0.9737, 0.01], ["Al", 0.7187, 0.3885, 0.807], ["Al", 0.9786, 0.536, 0.8273], ["Al", 0.6921, 0.5442, 0.6075], ["Al", 0.2304, 0.4158, 0.61], ["O", 0.0651, 0.5223, 0.2016], ["N", 0.4285, 0.0599, 0.6661], ["O", 0.4292, 0.0772, 0.3965], ["Ti", 0.3654, 0.3826, 0.0829], ["Al", 0.4596, 0.4437, 0.7419], ["Al", 0.9292, 0.9359, 0.4443], ["N", 0.0661, 0.1538, 0.8718], ["Al", 0.2622, 0.8543, 0.1091], ["Al", 0.2566, 0.4314, 0.8716], ["N", 0.709, 0.9021, 0.1002], ["Al", 0.806, 0.1945, 0.5831], ["N", 0.8521, 0.7893, 0.5061], ["N", 0.9103, 0.7084, 0.199], ["N", 0.1367, 0.7503, 0.1115], ["O", 0.6345, 0.453, 0.485], ["O", 0.8363, 0.0405, 0.5234], ["Ti", 0.1433, 0.3682, 0.1941], ["O", 0.1225, 0.7352, 0.5945], ["N", 0.2358, 0.9589, 0.2392], ["Ti", 0.9678, 0.4275, 0.4686], ["O", 0.8055, 0.9933, 0.8424], ["O", 0.2961, 0.4427, 0.4782], ["Al", 0.3862, 0.9566, 0.3058], ["O", 0.5898, 0.1375, 0.8774], ["O", 0.0494, 0.3356, 0.3542], ["O", 0.7805, 0.557, 0.0773], ["O", 0.4577, 0.679, 0.848], ["O", 0.0418, 0.0571, 0.4123], ["Al", 0.5302, 0.2618, 0.9519], ["Al", 0.6056, 0.5906, 0.3994], ["O", 0.0426, 0.8306, 0.3719], ["N", 0.4057, 0.7613, 0.1211], ["Al", 0.0986, 0.8018, 0.742], ["Al", 0.1656, 0.6482, 0.9873], ["Al", 0.3907, 0.4221, 0.363], ["Ti", 0.9547, 0.6717, 0.5737], ["Al", 0.9367, 0.545, 0.1061], ["Al", 0.5414, 0.882, 0.0882], ["Al", 0.7429, 0.2482, 0.3363], ["N", 0.0927, 0.4072, 0.8265], ["O", 0.2066, 0.9403, 0.7494], ["O", 0.3405, 0.1144, 0.8643], ["O", 0.8423, 0.3063, 0.4593], ["Al", 0.8318, 0.2553, 0.1188], ["O", 0.4982, 0.3047, 0.3577], ["N", 0.4713, 0.2478, 0.1052], ["Al", 0.3787, 0.6915, 0.2764], ["Al", 0.818, 0.7571, 0.3284], ["O", 0.9349, 0.187, 0.6834], ["O", 0.5093, 0.5017, 0.0825], ["O", 0.987, 0.9167, 0.7597], ["O", 0.6117, 0.4958, 0.7387], ["Al", 0.7088, 0.8093, 0.5882], ["Al", 0.0093, 0.1845, 0.3206], ["O", 0.1121, 0.1833, 0.1971], ["Al", 0.0626, 0.3037, 0.9574], ["Al", 0.9839, 0.8135, 0.0915], ["N", 0.6537, 0.1699, 0.4957], ["O", 0.9785, 0.9712, 0.1292], ["O", 0.7774, 0.1277, 0.0431], ["O", 0.2263, 0.2602, 0.6745], ["Al", 0.814, 0.0183, 0.1738], ["O", 0.7141, 0.2978, 0.6758], ["Al", 0.9407, 0.0675, 0.7982], ["O", 0.6909, 0.6717, 0.2991], ["Al", 0.4982, 0.7921, 0.5169], ["Al", 0.244, 0.7548, 0.4981], ["N", 0.6056, 0.9228, 0.5169], ["Al", 0.4551, 0.6376, 0.011], ["Al", 0.0745, 0.6754, 0.2808], ["O", 0.0115, 0.5846, 0.4217], ["O", 0.7134, 0.7856, 0.7519], ["Al", 0.7082, 0.0203, 0.4216], ["O", 0.6177, 0.6996, 0.9994], ["Al", 0.6938, 0.0191, 0.9535], ["Al", 0.5901, 0.7706, 0.8576], ["O", 0.9479, 0.351, 0.0638], ["Al", 0.6614, 0.4532, 0.0862], ["N", 0.2044, 0.3427, 0.0331], ["Al", 0.3682, 0.2159, 0.7323], ["O", 0.4307, 0.8121, 0.3707], ["N", 0.5434, 0.9159, 0.9178], ["N", 0.2963, 0.4067, 0.2314], ["O", 0.6546, 0.1097, 0.2802], ["Al", 0.8632, 0.8243, 0.817], ["O", 0.4629, 0.5683, 0.3364], ["O", 0.4733, 0.9973, 0.1805], ["Al", 0.1261, 0.0399, 0.1349], ["O", 0.8475, 0.4605, 0.8239], ["O", 0.8471, 0.5359, 0.5725], ["O", 0.2448, 0.9237, 0.4908], ["N", 0.8657, 0.1664, 0.256], ["Al", 0.5202, 0.0685, 0.5303], ["N", 0.309, 0.5126, 0.7225], ["O", 0.1992, 0.7188, 0.8413], ["N", 0.3659, 0.7754, 0.6175], ["Al", 0.1979, 0.0489, 0.8705], ["O", 0.4655, 0.3162, 0.6385], ["O", 0.2335, 0.688, 0.3499], ["Al", 0.1477, 0.9486, 0.3718], ["O", 0.7202, 0.3486, 0.1996], ["Ti", 0.5031, 0.1703, 0.2517], ["O", 0.0222, 0.5818, 0.9749], ["Al", 0.4761, 0.0344, 0.8301], ["O", 0.3003, 0.5559, 0.9846], ["Al", 0.3139, 0.9411, 0.6358], ["Al", 0.7589, 0.7306, 0.0782], ["N", 0.9591, 0.6877, 0.7451], ["O", 0.6614, 0.3576, 0.9538], ["N", 0.4101, 0.3448, 0.8675], ["N", 0.614, 0.6771, 0.544]]}, "run_times": ["r²SCAN and HSE06 on the channel's crystal in our DFT code (8 atoms): 64 s on 16 vCPUs (AMD EPYC).", "melt and quench of the insulator on the channel with PET-MAD, 10 runs (291 atoms): 600 to 1,730 s each on 16 vCPUs (AMD EPYC, Intel Xeon).", "r²SCAN relaxation of the stack in our DFT code, 10 runs (291 atoms): 300 to 833 s each on 16 vCPUs (AMD EPYC, Intel Xeon).", "melt, quench and vibrations of the glass with PET-MAD, on its energy's gradient, 6 runs (122 atoms): 3,629 to 4,636 s each on 4 vCPUs (AMD EPYC).", "r²SCAN relaxation of the glass in our DFT code, 6 runs (122 atoms): 87 to 305 s each on 16 vCPUs (AMD EPYC, Intel Xeon).", "levels of the glass in our DFT code, once with HSE06 and twice with dielectric-dependent PBE0, 6 runs (122 atoms): 196 to 370 s each on 16 vCPUs (AMD EPYC, Intel Xeon)."]}